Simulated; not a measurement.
{"formula": "Na2MgO2", "space_group": "P2_1/c", "property": "relaxed structure and formation energy", "method": {"name": "r²SCAN", "program": "dft", "known_error": "On oxides and halides in our tests, it missed measured formation enthalpies by 0.07 eV per atom and volumes by 1% on average. Its competing phases and elements may have used any of our builds. Put on one zero, their energies agreed within 0.13 meV per atom in nine of ten, but about one magnetic run in fifty ended in another state."}, "notes": ["A learned potential took the relaxation's first steps, and DFT finished it. No distortion of lower symmetry was looked for, except any that an order of spins or orbitals brings, so the crystal may be unstable against one.", "The hull is built from a list of measured and predicted phases of these elements, in the same method. Most of those were relaxed by a learned potential and then loosely by DFT, which in a few left the potential's cell as it was.", "A label such as Na1 counts that element's sites, in the structure's order.", "The formation energy is relative to bcc Na, hcp Mg and O₂ molecules.", "The gap in r²SCAN is typically 20 to 30% too narrow, by our tests."], "caution": "Some of these results are doubtful; see the notes after them.", "structure": {"cell": {"a": 7.777, "b": 5.958, "c": 5.681, "beta": 94.59}, "sites": [["Na", "4e", 0.0229, 0.2419, 0.0066], ["Na", "4e", 0.3149, 0.6422, 0.9191], ["Mg", "4e", 0.375, 0.1058, 0.8545], ["O", "4e", 0.1537, 0.5282, 0.2522], ["O", "4e", 0.4426, 0.1226, 0.1978]], "relaxed_in": "r²SCAN", "before_relaxation": {"source": "a guess, made by putting other elements into another crystal's structure, and relaxing or resizing it with learned potentials", "space_group": "P2_1/c", "cell": {"a": 7.746, "b": 5.948, "c": 5.707, "beta": 94.8}, "sites": [["Na", "4e", 0.0246, 0.2414, 0.0071], ["Na", "4e", 0.3098, 0.6379, 0.9102], ["Mg", "4e", 0.3755, 0.104, 0.8522], ["O", "4e", 0.1526, 0.5299, 0.25], ["O", "4e", 0.4418, 0.1251, 0.1938]]}}, "values": {"formation_energy_eV_per_atom": -1.973, "energy_above_hull_meV_per_atom": 29, "cohesive_energy_eV_per_atom": 3.88, "band_gap_eV": 3.02, "gap_is_direct": true, "least_direct_gap_eV": 3.02, "density_g_per_cm3": 2.59, "volume_Å3_per_atom": 13.12, "magnetic_order": "none", "dimensions_of_bonding": 3, "is_polar": false, "nearest_neighbours_Å": {"Mg–O": 1.94, "Na–O": 2.29}, "neighbours": {"Na1": "4 O (1 at 2.37, 2 at 2.38 and 1 at 2.44 Å) [NaO₄, with angles of 99 to 130°]", "Na2": "5 O at 2.29 to 2.77 Å", "Mg": "4 O (2 at 1.94, 1 at 1.98 and 1 at 2.00 Å) [MgO₄, with angles of 93 to 118°]", "O1": "1 Mg at 1.94 Å and 6 Na at 2.37 to 2.48 Å", "O2": "3 Mg (1 at 1.94, 1 at 1.98 and 1 at 2.00 Å) and 3 Na (1 at 2.29, 1 at 2.48 and 1 at 2.77 Å)"}, "shortest_distances_of_other_pairs_Å": {"Mg–Mg": 2.75, "Na–Na": 2.78, "Na–Mg": 2.83}, "lowest_mixture_of_other_formulas": [{"formula": "Na2O", "space_group": "Fm-3m", "share_of_atoms": 0.6, "formation_energy_eV_per_atom": -1.356, "structure_is_from": "the Materials Project"}, {"formula": "MgO", "space_group": "Fm-3m", "share_of_atoms": 0.4, "formation_energy_eV_per_atom": -2.973, "structure_is_from": "the Materials Project"}], "energy_above_that_mixture_meV_per_atom": 29}, "notes_on_the_results": {"notes": ["Through its 4 O, Na1 shares edges with 5 Na, and corners with 10 Na (Na–O–Na 88 to 166°) and 4 Mg. Through its 5 O, Na2 shares edges with 4 Na and 4 Mg, and corners with 8 Na (Na–O–Na 88 to 166°) and 3 Mg. Through its 4 O, Mg shares edges with 4 Na and 1 Mg, and corners with 7 Na and 4 Mg (Mg–O–Mg 116 to 149°).", "Learned potentials relaxed some other structures of this formula and put them higher, and DFT didn't calculate them, so one may still be lower. The nearest is in space group Ibam, and is estimated to lie about 45 meV per atom higher.", "The relaxed crystal is itself among the listed phases, one built by analogy with a form of Na₂ZnO₂.", "No moments survive from a start with parallel spins.", "The band gap is direct, at Γ."]}, "run_times": {"relaxation_and_ground_state": ["The learned potential PET-MAD, first guess at the structure, which DFT may not use (20 atoms): 14 s on 4 vCPUs (Intel Xeon).", "r²SCAN single point (20 atoms, 36 k-points, spin-polarised): 26 s on 4 vCPUs (Intel Xeon).", "r²SCAN single point (20 atoms, 160 k-points): 13 s on 16 vCPUs (Intel Xeon).", "r²SCAN relaxation (20 atoms, 36 k-points, 6 steps): 7 s on 16 vCPUs (AMD EPYC).", "r²SCAN single point with band energies (20 atoms, 36 k-points, bands at 96 k-points): 8 s on 16 vCPUs (Intel Xeon).", "r²SCAN single point with band energies (20 atoms, 36 k-points, bands at 30 k-points): 19 s on 4 vCPUs (Intel Xeon).", "Together these used 11 vCPU-minutes."]}}